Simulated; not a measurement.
{"formula": "Dy2Zn17", "space_group": "R-3m", "property": "relaxed structure and formation energy", "method": {"name": "r²SCAN", "program": "our DFT code", "known_error": "On compounds of trivalent lanthanides with 4f in the core in our tests, it missed measured volumes by 1.5% and five formation enthalpies by 0.1 eV per atom on average. Its competing phases and elements may have used one too. Put on one zero, their energies agreed within 0.13 meV per atom in nine of ten, but about one magnetic run in fifty ended in another state."}, "notes": ["A learned potential took the relaxation's first steps, and DFT finished it. No distortion of lower symmetry was looked for, except any that an order of spins or orbitals brings, so the crystal may be unstable against one.", "The hull is built from a list of measured and predicted phases of these elements, in the same method. Most of those were relaxed by a learned potential and then loosely by DFT, which in a few left the potential's cell as it was.", "The states at the Fermi level are averaged over about 0.1 eV.", "A label such as Zn1 counts that element's sites, in the structure's order.", "The formation energy is relative to hcp Dy (taken without spin, though weak 5d moments would lower that metal by about 20 meV per atom in r²SCAN with 4f frozen) and hcp Zn.", "Dy is calculated as trivalent, with its 4f electrons held in the core, so their moment and levels are left out. Its PAW file is pslibrary's, regenerated with an added f projector that was set by agreement with VASP.", "Holding 4f in the core leaves false steps in formation energy from one lanthanide to the next. The energy above the hull mostly cancels these steps. A frozen 4f shell overstates the lanthanides' contraction."], "structure": {"cell": {"a": 8.838, "c": 12.956}, "sites": [["Dy", "6c", 0, 0, 0.3351], ["Zn", "6c", 0, 0, 0.0993], ["Zn", "9d", 0.5, 0, 0.5], ["Zn", "18f", 0.2962, 0, 0], ["Zn", "18h", 0.1624, 0.8376, 0.4864]], "relaxed_in": "r²SCAN", "before_relaxation": {"source": "a measured one from the Crystallography Open Database", "space_group": "R-3m", "cell": {"a": 8.966, "c": 13.134}, "sites": [["Dy", "6c", 0, 0, 0.3349], ["Zn", "6c", 0, 0, 0.0994], ["Zn", "9d", 0.5, 0, 0.5], ["Zn", "18f", 0.2978, 0, 0], ["Zn", "18h", 0.1622, 0.8378, 0.4861]]}}, "values": {"formation_energy_eV_per_atom": -0.286, "energy_above_hull_meV_per_atom": 0, "band_gap_eV": 0.0, "states_at_fermi_level_per_eV_per_atom": 0.21, "unenhanced_sommerfeld_coefficient_mJ_per_K2_per_mol_of_atoms": 0.49, "density_g_per_cm3": 8.16, "volume_Å3_per_atom": 15.38, "magnetic_order_without_4f_moments": "none", "dimensions_of_bonding": 3, "is_polar": false, "nearest_neighbours_Å": {"Zn–Zn": 2.51, "Dy–Zn": 3.06}, "neighbours": {"Dy": "19 Zn at 3.06 to 3.40 Å", "Zn1": "13 Zn at 2.57 to 2.92 Å and 1 Dy at 3.06 Å", "Zn2": "10 Zn (4 at 2.54, 4 at 2.59 and 2 at 2.70 Å) and 2 Dy at 3.36 Å [icosahedron]", "Zn3": "10 Zn at 2.54 to 2.92 Å and 2 Dy at 3.12 Å [distorted icosahedron]", "Zn4": "9 Zn at 2.51 to 2.82 Å and 3 Dy (1 at 3.17, 1 at 3.30 and 1 at 3.40 Å) [distorted icosahedron]"}, "lowest_mixture_of_other_formulas": [{"formula": "DyZn11", "space_group": "I4_1/amd", "share_of_atoms": 0.737, "formation_energy_eV_per_atom": -0.232, "structure_is_by_analogy": true}, {"formula": "DyZn5", "space_group": "P6/mmm", "share_of_atoms": 0.263, "formation_energy_eV_per_atom": -0.346, "structure_is_from": "the Materials Project"}], "energy_above_that_mixture_meV_per_atom": -24}, "measured": ["Measured at an unlisted temperature: a = 8.966 Å and c = 13.134 Å (Journal of the Less-Common Metals 127, 189, 1987; COD 1525288). The relaxed volume is 4.2% smaller. In the measured cell, the relaxed fractional coordinates put every atom within 0.02 Å of its measured place.", "Measured: volume 16.04 Å³/atom (diffraction)."], "notes_on_the_results": {"notes": ["Another structure of this formula, a measured one (COD 1524581) in space group P6_3/mmc, lies 2 meV per atom above the crystal, which counts as a tie, and has nearly the same volume.", "The relaxed crystal is itself among the listed phases, one from the Materials Project, and the Materials Project or the COD lists a sample in its space group.", "No lower state came from starting with parallel spins.", "Its electrons could fill whole bands, but these overlap the next by at least 0.81 eV."]}, "run_times": {"relaxation_and_ground_state": ["Our DFT code, r²SCAN single point, 2 runs (19 atoms): 14 s (112 k-points, light settings) and 20 s (32 k-points, spin-polarised) on 4 vCPUs (AMD EPYC).", "Our DFT code, r²SCAN single point, 3 runs (19 atoms): from 9 s (112 k-points, spin-polarised, light settings) to 13 s (400 k-points) on 16 vCPUs (AMD EPYC), summing to 34 s.", "Our DFT code, r²SCAN relaxation, 2 runs (19 atoms): 15 s (175 k-points, 5 steps) and 18 s (400 k-points, 4 steps) on 16 vCPUs (AMD EPYC).", "Our DFT code, r²SCAN single point with band energies (19 atoms, 175 k-points, bands at 98 k-points): 23 s on 16 vCPUs (AMD EPYC).", "Together these used 26 vCPU-minutes."]}}